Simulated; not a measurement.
{"formula": "In4Sn3O12", "space_group": "P1", "property": "phonon spectrum", "method": {"name": "harmonic phonons by finite displacements in r²SCAN", "program": "The DFT code for the forces and phonopy 4.13 for the interpolation, with our own scripts for the force constants and sums", "known_error": "In our tests of r²SCAN on insulators without moments, the highest optical frequency at Γ, without any longitudinal shift, was typically 1.3% from the measured one (91 crystals) and the entropy at 298 K 1.2% (62), with nine in ten within about 6 and 4%, but one soft polar mode was 30% too low."}, "notes": ["The force constants are from frozen waves at 8 distinct wavevectors, on a superlattice that is at least 12 Å across.", "The LO–TO splitting is from Born charges and ε∞ found by perturbation theory with r²SCAN.", "The optical frequencies at Γ are without the shift of the longitudinal modes.", "The sums over the modes are given whether or not the crystal survives to each temperature, and leave out anharmonicity and thermal expansion.", "An instability between the calculated wavevectors could be missed, as could a weak one to a uniform strain.", "The Debye temperature is that of a Debye spectrum with the same mean frequency, and can lie far from the usual one, which rests on the sound waves.", "The dispersion's lines are in the reciprocal axes of the conventional cell, and run from Γ up to the wave that doubles the primitive cell. A point with * is interpolated, which is least sure for the lowest branches, and can make a real mode imaginary. At ζ = 0 the longitudinal modes have their shift for that direction.", "Wavevectors q are in the reciprocal axes of the conventional cell.", "The values leave out spin–orbit coupling.", "The remaining notes are on the crystal's structure and ground state.", "The gap of an oxide of Zn, Cd, In or tetravalent Sn in r²SCAN is often half the real one."], "structure": {"cell": {"a": 6.184, "b": 6.242, "c": 6.273, "alpha": 99.47, "beta": 99.46, "gamma": 99.46}, "sites": [["In", "1a", 0, 0, 0], ["In", "1a", 0.0924, 0.5525, 0.2547], ["In", "1a", 0.5343, 0.2897, 0.18], ["In", "1a", 0.7058, 0.8153, 0.4666], ["Sn", "1a", 0.2558, 0.0831, 0.5444], ["Sn", "1a", 0.3968, 0.6902, 0.8627], ["Sn", "1a", 0.7922, 0.3746, 0.7243], ["O", "1a", 0.0781, 0.5859, 0.9063], ["O", "1a", 0.2159, 0.2647, 0.294], ["O", "1a", 0.3022, 0.7595, 0.5544], ["O", "1a", 0.3403, 0.0032, 0.9568], ["O", "1a", 0.4521, 0.373, 0.7511], ["O", "1a", 0.478, 0.6252, 0.1739], ["O", "1a", 0.574, 0.105, 0.4609], ["O", "1a", 0.7147, 0.7684, 0.8058], ["O", "1a", 0.8106, 0.2736, 0.0248], ["O", "1a", 0.8144, 0.4975, 0.4479], ["O", "1a", 0.9856, 0.1179, 0.6822], ["O", "1a", 0.9841, 0.8667, 0.2874]], "relaxed_in": "r²SCAN", "starting_structure": "a calculated one from the Materials Project"}, "values": {"has_imaginary_modes": false, "highest_frequency_cm-1": 720, "optical_frequencies_at_gamma_cm-1": [95, 102, 105, 110, 117, 127, 138, 157, 164, 172, 175, 180, 182, 188, 192, 213, 224, 231, 252, 262, 269, 271, 284, 294, 315, 318, 329, 337, 352, 372, 394, 404, 410, 414, 421, 459, 468, 476, 486, 491, 506, 522, 551, 553, 560, 577, 599, 604, 617, 636, 646, 664, 680, 711], "highest_longitudinal_frequency_at_gamma_cm-1": 716, "frequencies_at_zone_boundary_cm-1": {"q = (1/2, 1/2, 1/2)": [45, 62, 74, 103, 112, 118, 123, 130, 135, 138, 143, 145, 147, 152, 182, 193, 194, 207, 212, 225, 233, 247, 251, 264, 275, 278, 284, 301, 317, 323, 354, 359, 366, 370, 398, 416, 418, 439, 459, 474, 480, 485, 494, 510, 530, 545, 550, 578, 595, 605, 614, 640, 652, 660, 669, 685, 717], "q = (1/2, 0, 1/2)": [48, 83, 91, 99, 108, 112, 117, 122, 129, 132, 137, 153, 165, 167, 181, 193, 199, 206, 218, 222, 231, 238, 253, 271, 277, 287, 309, 319, 327, 344, 351, 354, 358, 373, 384, 411, 429, 436, 450, 466, 482, 498, 506, 511, 525, 554, 565, 577, 592, 599, 619, 632, 634, 650, 665, 694, 720], "q = (0, 1/2, 1/2)": [56, 71, 93, 100, 107, 111, 121, 122, 128, 138, 140, 150, 163, 174, 180, 194, 198, 204, 215, 223, 230, 240, 265, 271, 278, 287, 314, 320, 323, 334, 345, 350, 363, 372, 394, 411, 421, 437, 444, 468, 480, 496, 509, 517, 536, 550, 567, 575, 592, 611, 614, 617, 636, 653, 680, 685, 715], "q = (1/2, 1/2, 0)": [60, 65, 94, 102, 107, 112, 119, 121, 132, 135, 137, 155, 167, 172, 182, 189, 205, 208, 209, 221, 229, 240, 246, 273, 281, 293, 301, 314, 331, 337, 340, 353, 359, 380, 392, 402, 425, 443, 455, 459, 475, 497, 511, 523, 537, 549, 572, 577, 584, 596, 614, 621, 636, 658, 673, 691, 718], "q = (0, 0, 1/2)": [68, 74, 81, 86, 98, 107, 108, 122, 128, 137, 143, 152, 156, 170, 181, 195, 202, 206, 213, 231, 237, 245, 266, 280, 286, 297, 303, 317, 319, 328, 341, 350, 361, 389, 401, 412, 423, 442, 448, 461, 469, 504, 514, 522, 528, 555, 563, 576, 593, 598, 608, 624, 640, 664, 672, 683, 712], "q = (1/2, 0, 0)": [70, 80, 82, 89, 99, 100, 111, 119, 131, 138, 145, 151, 158, 168, 172, 190, 205, 211, 216, 229, 235, 240, 269, 276, 291, 294, 300, 310, 323, 339, 349, 353, 361, 394, 398, 414, 420, 434, 448, 458, 474, 503, 512, 524, 532, 540, 568, 582, 589, 604, 611, 631, 636, 651, 660, 690, 720], "q = (0, 1/2, 0)": [73, 73, 82, 88, 100, 107, 114, 118, 124, 133, 151, 153, 154, 171, 178, 191, 200, 211, 220, 228, 237, 244, 276, 282, 285, 294, 299, 307, 318, 325, 340, 354, 372, 385, 396, 409, 421, 433, 448, 474, 481, 497, 519, 524, 534, 548, 554, 584, 591, 604, 609, 625, 635, 650, 677, 686, 715]}, "dispersion_cm-1": {"(ζ, 0, 0)": {"ζ = 0": [0, 0, 0, 95, 102, 107, 110, 124, 128, 138, 157, 165, 172, 176, 180, 183, 190, 198, 218, 224, 232, 260, 265, 271, 281, 284, 294, 318, 327, 334, 340, 352, 375, 396, 404, 412, 421, 451, 459, 472, 483, 490, 496, 522, 539, 551, 559, 577, 584, 601, 608, 630, 636, 661, 664, 688, 716], "ζ = 1/4*": [40, 49, 80, 96, 100, 105, 109, 118, 122, 134, 150, 155, 165, 176, 180, 187, 194, 208, 219, 229, 234, 248, 264, 273, 280, 291, 302, 321, 323, 334, 344, 352, 369, 388, 402, 414, 421, 444, 452, 465, 482, 497, 500, 526, 537, 542, 568, 575, 587, 602, 611, 628, 640, 654, 663, 689, 718], "ζ = 1/2": [70, 80, 82, 89, 99, 100, 111, 119, 131, 138, 145, 151, 158, 168, 172, 190, 205, 211, 216, 229, 235, 240, 269, 276, 291, 294, 300, 310, 323, 339, 349, 353, 361, 394, 398, 414, 420, 434, 448, 458, 474, 503, 512, 524, 532, 540, 568, 582, 589, 604, 611, 631, 636, 651, 660, 690, 720]}, "(0, ζ, 0)": {"ζ = 0": [0, 0, 0, 98, 102, 106, 114, 127, 129, 138, 160, 167, 174, 175, 180, 183, 192, 192, 216, 224, 232, 261, 266, 271, 276, 286, 294, 317, 326, 330, 337, 359, 376, 394, 406, 411, 417, 454, 459, 468, 483, 491, 506, 516, 549, 551, 560, 565, 586, 600, 608, 620, 646, 654, 680, 683, 711], "ζ = 1/4*": [40, 47, 74, 95, 104, 107, 111, 117, 125, 136, 149, 154, 171, 177, 179, 186, 194, 209, 216, 227, 235, 250, 268, 273, 283, 290, 300, 312, 321, 331, 340, 351, 371, 392, 399, 411, 418, 443, 453, 466, 487, 494, 510, 521, 543, 548, 556, 576, 588, 600, 613, 619, 642, 653, 678, 684, 714], "ζ = 1/2": [73, 73, 82, 88, 100, 107, 114, 118, 124, 133, 151, 153, 154, 171, 178, 191, 200, 211, 220, 228, 237, 244, 276, 282, 285, 294, 299, 307, 318, 325, 340, 354, 372, 385, 396, 409, 421, 433, 448, 474, 481, 497, 519, 524, 534, 548, 554, 584, 591, 604, 609, 625, 635, 650, 677, 686, 715]}, "(0, 0, ζ)": {"ζ = 0": [0, 0, 0, 96, 103, 107, 114, 121, 127, 138, 158, 172, 174, 176, 180, 183, 191, 199, 217, 224, 231, 262, 263, 270, 275, 284, 294, 317, 323, 335, 337, 352, 376, 396, 404, 410, 418, 458, 459, 475, 485, 489, 497, 521, 540, 551, 560, 563, 595, 600, 605, 636, 641, 660, 668, 682, 711], "ζ = 1/4*": [39, 48, 73, 96, 101, 105, 110, 116, 124, 135, 149, 161, 167, 176, 181, 192, 192, 206, 217, 227, 236, 251, 262, 274, 287, 288, 296, 316, 321, 334, 346, 348, 365, 388, 404, 411, 420, 451, 454, 465, 479, 491, 513, 522, 534, 555, 561, 569, 591, 599, 609, 629, 641, 662, 671, 682, 712], "ζ = 1/2": [68, 74, 81, 86, 98, 107, 108, 122, 128, 137, 143, 152, 156, 170, 181, 195, 202, 206, 213, 231, 237, 245, 266, 280, 286, 297, 303, 317, 319, 328, 341, 350, 361, 389, 401, 412, 423, 442, 448, 461, 469, 504, 514, 522, 528, 555, 563, 576, 593, 598, 608, 624, 640, 664, 672, 683, 712]}}, "density_of_states": {"bin_width_cm-1": 40, "percent_of_modes": [0, 3, 9, 9, 8, 7, 6, 7, 6, 5, 4, 5, 5, 5, 5, 6, 4, 4, 0]}, "mean_frequency_cm-1": 347, "mean_frequency_by_element_cm-1": {"In": 169, "Sn": 201, "O": 442}, "debye_temperature_of_the_mean_frequency_K": 665, "widest_gap_cm-1": 17, "branch_groups": [{"branches": 56, "range_cm-1": [0, 694], "kinetic_energy_percent": {"O": 63, "In": 21, "Sn": 16}}, {"branches": 1, "range_cm-1": [711, 720], "kinetic_energy_percent": {"O": 98}}], "zero_point_energy_meV_per_atom": 64.5, "vibrational_free_energy_meV_per_atom": {"50 K": 64, "100 K": 63, "200 K": 53, "298 K": 36, "600 K": -52, "1000 K": -225}, "vibrational_entropy_J_per_K_mol_atoms": {"50 K": 1.4, "100 K": 5.1, "200 K": 13.1, "298 K": 20.1, "600 K": 35.2, "1000 K": 47.3}, "isochoric_heat_capacity_J_per_K_mol_atoms": {"50 K": 3.1, "100 K": 8.1, "200 K": 15.4, "298 K": 19.3, "600 K": 23.2, "1000 K": 24.3}, "isochoric_specific_heat_at_298_K_J_per_g_K": 0.364, "mean_on_site_force_constant_N_per_m": {"In": 252, "Sn": 379, "O": 209}, "rms_displacement_along_one_axis_at_298_K_Å": {"In": 0.069, "Sn": 0.064, "O": 0.082}, "rms_displacement_along_one_axis_at_0_K_Å": {"In": 0.033, "Sn": 0.031, "O": 0.055}, "rms_displacement_by_axis_at_298_K_Å": {"In": {"a": 0.071, "b": 0.069, "c": 0.07}, "Sn": {"a": 0.06, "b": 0.068, "c": 0.066}, "O": {"a": 0.08, "b": 0.084, "c": 0.084}}}, "ground_state": {"method": "r²SCAN", "program": "dft", "energy_above_hull_meV_per_atom": 40, "magnetic_order": "none"}, "notes_on_the_results": {"notes": ["The zone's boundary is listed only where a wave doubles the cell. The softest mode there has 45% of its kinetic energy on Sn, 33% on In and 22% on O."]}, "run_times": {"this_property": ["r²SCAN single point, 514 runs: from 12 s (19 atoms, 128 k-points) to 72 s (38 atoms, 64 k-points) on 16 vCPUs (AMD EPYC), summing to 4.7 h.", "r²SCAN DFPT permittivity and Born charges with their ground state (19 atoms, 75 k-points, further k-points of its own for the field's response): 3.7 min on 16 vCPUs (AMD EPYC).", "phonopy, phonon spectrum and thermal properties from given force constants (19 atoms): 11 s on 4 vCPUs (AMD EPYC).", "phonopy, phonon density of states from given force constants (19 atoms): 5 s on 4 vCPUs (AMD EPYC).", "phonopy, phonon dispersion from given force constants (19 atoms): 2 s on 4 vCPUs (AMD EPYC).", "Together these used 76 vCPU-hours."]}}